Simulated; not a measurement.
{"material": "LuPdAl", "structure_type": "space group P-62m", "space_group": "P-62m (189)", "method": "Plane-wave PAW DFT, on a perfect, fully ordered crystal. r²SCAN, PBEsol and RPBE each relaxed it at 0 K within its space group, and searched its primitive cell for a lower electronic or magnetic state. Each keeps its own lattice. The main method is r²SCAN, whose lattice and moments any further method takes, with no such search. Spin–orbit coupling is left out unless it's named. Each film or square line is a flawless single crystal at 295 K, with the bulk's bands, and with walls that are assumed to scatter every electron diffusely. Grain boundaries, liners, surface states and confinement are left out, so the narrowest widths only show that model's limit. It's solved in the relaxation-time approximation, in which each state takes the transport time of the nearest patch of the Fermi surface in the bulk's full Boltzmann solution for scattering by phonons. A mean is over 192 evenly spread orientations, as for long grains in series.", "lab_check": "This model passed its lab check on elemental metals' films. With diffuse faces the main method differed from 16 measured rises in resistivity of thin single-crystal films, of 6 elemental metals and nearly all from one laboratory, by 39% on average (12 too low), where our limit for passing is 50%, and gave about half of the one magnet's. It differed from 12 less certain values by a factor of 1.5 on average. An earlier study of this model missed a stricter limit on more films. Lines are unchecked. No compound has a firm check.", "conventional_cell_by_method": {"r²SCAN": {"a_A": 7.094, "c_A": 3.9037}, "PBEsol": {"a_A": 7.0509, "c_A": 3.8782}, "RPBE": {"a_A": 7.1787, "c_A": 3.9987}}, "primitive_cell_in_r²SCAN": {"vectors_A": [[7.094, 0.0, 0.0], [-3.547, 6.1436, 0.0], [0.0, 0.0, 3.9037]], "fractional_sites": [["Lu", 0.4143, 0.0, 0.0], ["Lu", 0.0, 0.4143, 0.0], ["Lu", 0.5857, 0.5857, 0.0], ["Pd", 0.0, 0.0, 0.0], ["Pd", 0.3333, 0.6667, 0.5], ["Pd", 0.6667, 0.3333, 0.5], ["Al", 0.7576, 0.0, 0.5], ["Al", 0.0, 0.7576, 0.5], ["Al", 0.2424, 0.2424, 0.5]]}, "doubts": ["Some of these results are doubtful; see the notes after them."], "largest_difference_from_a_fuller_solution_on_the_Cartesian_axes_at_5_to_20_nm_percent": {"PBEsol": 1.3, "RPBE": 0.9}, "widths_nm": [2, 3, 4, 5, 7, 10, 15, 20, 30, 50], "mean_resistivity_uohm_cm": {"PBEsol": {"bulk": 31.4, "film": [69.5, 57.3, 51.0, 47.0, 42.4, 38.9, 36.3, 35.0, 33.7, 32.7], "line": [110.0, 83.5, 70.3, 62.3, 53.1, 46.2, 41.0, 38.4, 36.0, 34.1]}, "RPBE": {"bulk": 32.0, "film": [71.0, 58.6, 52.1, 48.0, 43.3, 39.7, 37.0, 35.6, 34.3, 33.3], "line": [112.0, 85.5, 71.9, 63.7, 54.2, 47.2, 41.8, 39.2, 36.6, 34.7]}}, "least_and_most_of_the_orientations_tried_in_PBEsol_uohm_cm": {"film": {"5 nm": [19.6, 58.9], "10 nm": [18.1, 48.5], "20 nm": [17.3, 43.3]}, "line": {"5 nm": [22.3, 73.1], "10 nm": [19.5, 55.4], "20 nm": [18.1, 46.8]}}, "by_top_face_in_PBEsol_uohm_cm": {"(0001), with the current along [11-20]": {"film": {"5 nm": 50.5, "10 nm": 45.1, "20 nm": 41.9}, "line": {"5 nm": 68.7, "10 nm": 53.7, "20 nm": 46.0}}, "(0001), with the current at right angles to [11-20]": {"film": {"5 nm": 50.5, "10 nm": 45.1, "20 nm": 41.9}, "line": {"5 nm": 71.7, "10 nm": 54.8, "20 nm": 46.4}}, "(10-10), with the current along [0001]": {"film": {"5 nm": 19.6, "10 nm": 18.1, "20 nm": 17.3}, "line": {"5 nm": 22.3, "10 nm": 19.5, "20 nm": 18.1}}, "(10-10), with the current at right angles to [0001]": {"film": {"5 nm": 56.2, "10 nm": 47.5, "20 nm": 43.0}, "line": {"5 nm": 68.7, "10 nm": 53.7, "20 nm": 46.0}}, "(11-20), with the current along [0001]": {"film": {"5 nm": 19.7, "10 nm": 18.2, "20 nm": 17.3}, "line": {"5 nm": 22.3, "10 nm": 19.5, "20 nm": 18.1}}, "(11-20), with the current at right angles to [0001]": {"film": {"5 nm": 58.9, "10 nm": 48.5, "20 nm": 43.3}, "line": {"5 nm": 71.7, "10 nm": 54.8, "20 nm": 46.4}}, "(10-11), with the current along [-12-10]": {"film": {"5 nm": 54.7, "10 nm": 46.7, "20 nm": 42.6}, "line": {"5 nm": 69.8, "10 nm": 54.5, "20 nm": 46.5}}, "(10-11), with the current at right angles to [-12-10]": {"film": {"5 nm": 53.2, "10 nm": 42.2, "20 nm": 37.0}, "line": {"5 nm": 68.0, "10 nm": 49.3, "20 nm": 40.4}}}, "no_result": {"r²SCAN": "Its harmonic phonons have imaginary modes, of up to 1.6i meV, beside which the resistivity has no converged value. With any such modes left out, the bulk's mean came to 28.2 µΩ cm at 295 K, which may be far off.", "r²SCAN with spin–orbit coupling": "Its harmonic phonons have imaginary modes, of up to 1.6i meV, beside which the resistivity has no converged value. With any such modes left out, the bulk's mean came to 29.3 µΩ cm at 295 K, which may be far off."}, "mean_resistivity_of_a_10_nm_line": {"range_across_methods_as_percent_of_their_mean": 2.1, "over_copper's_in_the_same_functional": {"PBEsol": 5.76, "RPBE": 5.44}}, "mean_resistivity_of_a_5_nm_line": {"range_across_methods_as_percent_of_their_mean": 2.2, "over_copper's_in_the_same_functional": {"PBEsol": 4.34, "RPBE": 4.13}}, "notes_on_the_results": {"doubts": ["In RPBE the program warned that its phonons hadn't converged with their meshes.", "Its lattice has imaginary harmonic phonons at 295 K in r²SCAN and r²SCAN with spin–orbit coupling, of up to 1.6i meV. Whether the real crystal keeps this structure wasn't calculated."]}, "run_times": ["r²SCAN relaxation of the crystal, with a search for lower electronic states, in the DFT code (9 atoms): 427 s on 32 vCPUs (Intel Xeon).", "PBEsol relaxation of the crystal, with a search for lower electronic states, in the DFT code (9 atoms): 113 s on 32 vCPUs (AMD EPYC 9755).", "RPBE relaxation of the crystal, with a search for lower electronic states, in the DFT code (9 atoms): 75 s on 32 vCPUs (AMD EPYC).", "r²SCAN phonons and phonon-limited resistivity, in the DFT code (9 atoms): 214 s on one H100.", "PBEsol phonons and phonon-limited resistivity, in the DFT code (9 atoms): 150 s on one H100.", "RPBE phonons and phonon-limited resistivity, in the DFT code (9 atoms): 174 s on one H100.", "r²SCAN with spin–orbit coupling phonons and phonon-limited resistivity, in the DFT code (9 atoms): 1,027 s on one H100."]}